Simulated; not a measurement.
{"formula": "Mg2Sn3O8", "space_group": "C2/m", "property": "Mössbauer parameters", "of": {"nucleus": "119Sn"}, "method": {"name": "r²SCAN", "program": "dft", "known_error": "In our tests its isomer shifts missed 27 measured ones by 0.12 mm/s on average, and its splittings were typically a quarter off, and too large for tin(II)."}, "notes": ["The parameters are for atoms at rest. Velocities are for the γ ray of 23.87 keV. The splitting has the sign of eQVzz, for the excited level's tabulated quadrupole moment Q of −132 mb (Stone, IAEA, INDC(NDS)-0833, 2021). A site's number counts its element's sites in the structure's order.", "The isomer shift is against CaSnO₃ or SnO₂, from the density at the nucleus by a straight line that is fitted to the measured shifts of 27 sites. How well it ranks similar crystals hasn't been tested.", "Spin–orbit coupling is left out, which can move the gradients at and beside Sn. In our tests it moved some heavy elements' by next to nothing, and Bi's in Bi₂Se₃ by over half.", "The remaining notes are on the crystal's structure and ground state.", "The gap in r²SCAN is typically 20 to 30% too narrow, by our tests."], "structure": {"cell": {"a": 10.017, "b": 6.127, "c": 5.353, "beta": 100.27}, "sites": [["Mg", "4i", 0.2951, 0, 0.9226], ["Sn", "2a", 0, 0, 0], ["Sn", "4h", 0, 0.2576, 0.5], ["O", "4i", 0.1046, 0, 0.364], ["O", "4i", 0.3946, 0, 0.6333], ["O", "8j", 0.124, 0.2271, 0.8625]], "relaxed_in": "r²SCAN", "starting_structure": "a calculated one from the Materials Project"}, "values": {"sites": {"Sn1": {"isomer_shift_mm_per_s": 0.24, "quadrupole_splitting_mm_per_s": 0.56, "Vzz_1e21_V_per_m2": -6.69, "asymmetry": 0.17, "Vzz_axis": "at 38° to its shortest bond (to O)"}, "Sn2": {"isomer_shift_mm_per_s": 0.2, "quadrupole_splitting_mm_per_s": -0.61, "Vzz_1e21_V_per_m2": 6.82, "asymmetry": 0.7, "Vzz_axis": "at 69° to its shortest bond (to O)"}}, "mean_isomer_shift_mm_per_s": 0.21}, "ground_state": {"method": "r²SCAN", "program": "dft", "energy_above_hull_meV_per_atom": 90, "magnetic_order": "none"}, "notes_on_the_results": {"notes": ["By Löwdin's projections, Sn1's valence shell holds 0.84 s and 1.54 p electrons, of which the p orbital along the axis of Vzz holds 0.51 electrons, and the two across it 0.52 each on average; Sn2's valence shell holds 0.83 s and 1.48 p electrons, of which the p orbital along the axis of Vzz holds 0.49 electrons, and the two across it 0.49 each on average. These counts move charge from anions to cations, so they compare only between sites with like neighbours, and to about 0.03 electron. In our tests an imbalance of under 0.2 electron followed the gradient poorly. In a few test crystals an s electron was worth about +3.6 mm/s of shift, and a p electron −0.4.", "The remaining notes are on the crystal's structure and ground state.", "Another structure of this formula, one from the Materials Project in space group P6_3mc, lies 24 meV per atom below the crystal."]}, "run_times": {"this_property": ["r²SCAN single point with electric field gradients (13 atoms, 240 k-points): 13 s on 4 vCPUs (AMD EPYC).", "r²SCAN single point (13 atoms, 240 k-points): 18 s on 4 vCPUs (AMD EPYC).", "Together these used 2.1 vCPU-minutes."]}}